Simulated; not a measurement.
{"formula": "MgIn2S4", "space_group": "Imma", "property": "relaxed structure and ground state", "method": {"name": "BLYP", "program": "dft", "in_general": "The crystal is relaxed with density functional theory in a plane-wave PAW code, using BLYP, a GGA functional, with spin. DFT starts from a learned potential's guess (PET-MAD or PET-OMat) where that lies near the starting structure, and from the starting structure too where the guess goes far. A few collinear magnetic orders are tried wherever a moment survives, and the relaxation keeps the starting symmetry unless such an order lowers it. All this is at 0 K, for perfectly ordered crystals, without zero-point energy, spin–orbit coupling, a Hubbard U or long-range dispersion forces.", "caveats": ["The real crystal is a cubic spinel that is mostly inverse, with Mg and In mixed on the octahedral sites. This is an ordered model of the wholly inverse one, in Imma, whose a and b axes lie at 45° to the cube's."]}, "structure": {"cell": {"a": 7.84, "b": 7.789, "c": 10.993}, "sites": [["Mg", "4a", 0, 0, 0], ["In", "4c", 0.25, 0.25, 0.25], ["In", "4e", 0, 0.25, 0.6158], ["S", "8h", 0, 0.0124, 0.2402], ["S", "8i", 0.2262, 0.25, 0.008]], "relaxed_in": "BLYP", "starting_structure": "a guess, made by putting its elements into the structure of NiFe2O4 from the Materials Project", "before_relaxation": {"space_group": "Imma", "cell": {"a": 7.584, "b": 7.587, "c": 10.657}, "sites": [["Mg", "4a", 0, 0, 0], ["In", "4c", 0.25, 0.25, 0.25], ["In", "4e", 0, 0.25, 0.6225], ["S", "8h", 0, 0.0135, 0.2477], ["S", "8i", 0.2404, 0.25, 0.0084]]}}, "values": {"volume_Å3_per_atom": 23.97, "density_g_per_cm3": 3.78, "formation_energy_eV_per_atom": -0.857, "band_gap_eV": 0.57, "least_direct_gap_eV": 0.57, "magnetic_order": "none"}, "notes_on_the_results": {"notes": ["Relaxed MgIn₂S₄: space group Imma, 14 atoms in the primitive cell, 23.97 Å³ per atom, 3.78 g/cm³", "Neighbours: Mg has 6 S at 2.64 Å [MgS₆ octahedron, angles 85 to 95°]. In1 has 6 S (2 at 2.67 and 4 at 2.70 Å) [InS₆ octahedron, angles 85 to 95°]. In2 has 4 S (2 at 2.54 and 2 at 2.58 Å) [InS₄ tetrahedron, angles 105 to 115°]. S1 has 3 In (1 at 2.58 and 2 at 2.70 Å) and 1 Mg at 2.64 Å. S2 has 2 In at 2.54 and 2.67 Å and 2 Mg at 2.64 Å. The shortest Mg–Mg distance is 3.89 Å, Mg–In 3.90 Å and In–In 3.92 Å.", "Formation energy: −0.857 eV per atom, from hcp Mg (space group P6_3/mmc), tetragonal In (space group I4/mmm) and orthorhombic S₈ (space group Fddd).", "Magnetism: no moments survive from a start with parallel spins.", "Band gap (BLYP): 0.57 eV, direct, at Γ."]}, "run_times": {"this_calculation": ["The learned potential PET-MAD, first guess at the structure, which DFT may not use (14 atoms): 12 s on 4 vCPUs (Intel Xeon).", "BLYP single point, 2 runs (14 atoms): 7 s (3×3×3 k-mesh, spin-polarised) and 8 s (5×5×5 k-mesh) on 4 vCPUs (AMD EPYC).", "BLYP relaxation (14 atoms, 72 k-points, 6 steps): 10 s on 4 vCPUs (AMD EPYC).", "BLYP single point with band energies (14 atoms, 72 k-points, bands at 92 k-points): 9 s on 16 vCPUs (AMD EPYC).", "BLYP single point with band energies (14 atoms, 72 k-points, bands at 26 k-points): 9 s on 4 vCPUs (AMD EPYC).", "Together these used 5.5 vCPU-minutes."]}}